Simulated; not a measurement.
{"subject": "A step of wet etching: the Si–O bond of Si(OSiH₃)F₂–OSiH₃, attacked in water by F⁻, with 6 further water molecules", "context": "The cluster is a free molecule that stands for one site of SiO₂, with no lattice to hold it. The etchant is met in ammonium fluoride and buffered HF. Clusters and etchants are crossed systematically, so this needn't be a workable etch, and one step's rate isn't a film's etch rate.", "cluster_smiles": "F[Si:1](F)(O[SiH3])[O:2][SiH3]", "etchant_smiles": "[F-:3]", "numbered_atoms": "1 is the centre, 2 leaves it, and 3 or an atom like it attacks. Protons on N, O, S and halogens are free to move, so the names are of the starting forms.", "total_charge": -1, "method": {"search": "A learned potential (OrbMol-v2), with a correction for the solvent that we fitted to DFT, searched at random for the complexes, intermediates and saddles, with protons passing directly or by way of the other molecules. It kept only paths on which the named etchant breaks the named bond, though a water may bind the centre too, and which leave the cluster's other bonds whole. So an attack by another of the molecules, on another bond or on a capping group may be faster. Most of that search ran on a quicker network that we taught to copy the potential, which then refined the lowest. All structures are closed shells, so no path by way of radicals, or of the solid's own electrons and holes, was searched.", "structures_and_vibrations": "B3LYP-D4 in PySCF, in a C-PCM continuum of water with SMD's radii (but at least 2 Å for metals), then converged the lowest candidates, followed each saddle downhill to both its ends by relaxations in short steps, and gave the vibrations, by differences of its forces. Its basis is def2-SVP on H to F, and def2-TZVP on heavier atoms without the main groups' f functions, with diffuse functions on N, chalcogens and halogens. Every structure, vibration and energy here is from DFT or beyond. ", "energies": "Final energies are single points by PySCF, in the def2-TZVPD basis with density fitting, in SMD's continuum of water at 25 °C, with SMD18's radii for Br and I and at least 2 Å for each metal. Elements past Kr have def2's scalar-relativistic core potentials, and there is no other relativity, no spin–orbit coupling and no counterpoise correction. The second continuum is C-PCM, with 1.2 times the van der Waals radii (1.32 Å for H, and at least 2.4 Å for metals) and no surface tensions. The values in a vacuum are on the same structures. There most ions with two or more negative charges don't bind their last electrons, which only the basis holds in. CCSD(T) is a composite estimate of its basis limit in a vacuum, with ωB97M-V's solvation energy added: Hartree–Fock in quadruple zeta, MP2's correlation extrapolated from triple and quadruple zeta (both by PySCF), and Psi4's DLPNO-CCSD(T) less its local MP2 in triple zeta, with its normal cut-offs, but for a tight one on pairs and looser ones on triples. The bases are jun-cc-pV(n+d)Z for H, B to F and Al to Cl, cc-pwCVnZ for the d block, and aug-cc-pwCVnZ less its highest diffuse shell for the heavier p block, with core potentials from Cu on. The d block's outer cores and the heavier p block's d shells are correlated, and other cores are frozen. On 14 small reactions of ours, the local approximation was 0.014 eV (0.6% of their mean size) from canonical CCSD(T) on average, and at most 0.04 eV (3%), and bound every complex a little too weakly.", "charges_and_bond_orders": "Charges, Wiberg's bond orders (both in intrinsic atomic orbitals) and frontier levels are ωB97M-V's in SMD. Atoms are numbered by their lines in that point's own structure, and angles are in degrees.", "free_energies": "A free energy adds to each method's energy the zero-point and thermal terms of a rigid rotor and harmonic oscillator, with Grimme's free-rotor entropy for soft modes, at 1 mol/L. Each state is the lowest arrangement that was found for it, with no symmetry number or entropy of conformers, so values are for one bond. Changes of conformer and of hydrogen bonds, the moves of protons away from an intermediate's centre or within the reactants' and products' complexes, and a metal's uptake of water are all taken to be fast.", "barriers_and_rates": "The barrier is the largest rise in free energy along the path, from the separate reactants, their complex, or any intermediate that is reached before that rise's top. B3LYP-D4, with estimated thermal terms, judges which minima off the path are so reached. But where such a minimum seemed deep enough to raise the barrier, and its way in lay within about 30 kJ/mol of that top, ωB97M-V at 25 °C settles it for all methods. Every method's barrier is along the path that is lowest by ωB97M-V, which needn't be its own lowest. Rates are Eyring's, with no tunnelling or recrossing. The continuum is that of pure water at 25 °C at every temperature, which is a rough stand-in for a hot or concentrated bath, and its own entropy is counted in the energy. Bringing molecules together costs a gas's entropy here, so a barrier from the separate reactants probably grows too fast with temperature, by roughly 15 kJ/mol in 100 K, and these rates give no reliable activation energy."}, "known_errors": "These calculations missed their check against measurements, in every method. On 31 measured rates of molecules in water, ωB97M-V's barriers are 13 kJ/mol (17%) off on average, which is over a hundredfold in rate. It orders 49 of 53 clearly different pairs of molecules' rates rightly, but its differences are about as far off as the measured ones are large. Against 19 etch rates of Si, Ge and their compounds, each taken as one site's barrier, it's 27 kJ/mol (30%) off, and orders only 16 of 21 clear pairs rightly, so it doesn't predict selectivities. Its 22 activation energies are 30 kJ/mol (51%) too low on average. No molecule tested an oxidation, fluoride's attack on Si, or any bond of Si or Ge but Si–O, and nothing tested HfO₂, ZrO₂, a low-k film or any III–V compound but AlN. For Si–O bonds, ωB97M-V's barriers are 13 kJ/mol (19%) too high on average for four methylsiloxanes with H₃O⁺ and OH⁻, but 30 (30%) too low against six etch rates of silica. In our own tests, three new searches in place of the one, with an earlier and less thorough way of following them up, moved 102 barriers by 4 kJ/mol (6%) on average, 13 of them by over 10, and by at most 26. Converging and vibrating the structures again in a triple-zeta basis on every atom moved 21 smaller cases' barriers by 1.2 kJ/mol (1.4%) on average, and by at most 4. The forces leave out the grid's response. Adding it, on a finer grid, moved 34 structures' free energies by 0.3 kJ/mol on average (0.4% of a typical barrier), and by at most 3.", "separate_reactants": {"about": "The zero of every level is the cluster alone at 1 mol/L, and the etchant together with its waters at 1 mol/L, each in the continuum. The etchant's waters are arranged as in a further search, for forms with fewer hydrogen bonds, whose softer vibrations lower the free energy. ", "cluster": {"centre": "Si2", "centre's_charge": 2.09, "centre's_neighbours": [{"atoms": "Si2–O6", "group": "O(Si), which leaves", "length_ang": 1.59, "bond_order": 0.78, "charge": -1.02, "hydrogen_bonds_accepted": 0}, {"atoms": "Si2–F1", "group": "F", "length_ang": 1.597, "bond_order": 0.64, "charge": -0.58, "hydrogen_bonds_accepted": 0, "angle_from_the_leaving_atom": 109}, {"atoms": "Si2–F3", "group": "F", "length_ang": 1.596, "bond_order": 0.64, "charge": -0.58, "hydrogen_bonds_accepted": 0, "angle_from_the_leaving_atom": 109}, {"atoms": "Si2–O4", "group": "O(Si)", "length_ang": 1.589, "bond_order": 0.78, "charge": -1.02, "hydrogen_bonds_accepted": 0, "angle_from_the_leaving_atom": 115}], "highest_filled_eV": -11.351, "lowest_empty_eV": 0.655, "imaginary_modes_counted_as_real_per_cm": ["36i"]}, "etchant_with_its_waters": {"molecules": "F⁻ + 6 H₂O", "highest_filled_eV": -11.14, "imaginary_modes_counted_as_real_per_cm": ["4i"]}}, "mechanism": "associative: the centre takes a new group, and the bond breaks afterwards", "lowest_path_found": [{"point": "the reactants' complex", "molecules": "Si₃H₆O₂F₂ + F⁻ + 6 H₂O", "free_energy_at_25_C_kJ_per_mol": {"ωB97M-V": 30.5, "PBE0-D3(BJ)": 35.2, "r²SCAN-D4": 24.7, "LC-ωPBE-D3(BJ)": 39.9, "ωB97M-V in C-PCM": 29.4}, "energy_without_thermal_terms_by_ωB97M-V_kJ_per_mol": -61.3, "centre": "Si2", "centre's_charge": 2.04, "centre's_neighbours": [{"atoms": "Si2–O6", "group": "O(Si), which leaves", "length_ang": 1.603, "bond_order": 0.76, "charge": -1.01, "hydrogen_bonds_accepted": 0}, {"atoms": "Si2–F1", "group": "F", "length_ang": 1.614, "bond_order": 0.61, "charge": -0.59, "hydrogen_bonds_accepted": 0, "angle_from_the_leaving_atom": 104}, {"atoms": "Si2–F3", "group": "F", "length_ang": 1.598, "bond_order": 0.64, "charge": -0.57, "hydrogen_bonds_accepted": 0, "angle_from_the_leaving_atom": 114}, {"atoms": "Si2–O4", "group": "O(Si)", "length_ang": 1.603, "bond_order": 0.76, "charge": -1.01, "hydrogen_bonds_accepted": 0, "angle_from_the_leaving_atom": 119}]}, {"point": "saddle 1", "what": "Between the two ends of its descents, Si2–F8 forms.", "unstable_mode_per_cm": "143i", "that_mode_mostly_changes": ["Si2–F8"], "free_energy_at_25_C_kJ_per_mol": {"ωB97M-V": 28.3, "PBE0-D3(BJ)": 34.2, "r²SCAN-D4": 24.0, "LC-ωPBE-D3(BJ)": 38.6, "ωB97M-V in C-PCM": 25.4}, "energy_without_thermal_terms_by_ωB97M-V_kJ_per_mol": -62.3, "note": "By ωB97M-V, with the thermal terms, it lies under a neighbouring minimum, and so is no barrier from that side.", "centre": "Si2", "centre's_charge": 2.03, "centre's_neighbours": [{"atoms": "Si2–O6", "group": "O(Si), which leaves", "length_ang": 1.61, "bond_order": 0.75, "charge": -1.01, "hydrogen_bonds_accepted": 0}, {"atoms": "Si2–F1", "group": "F", "length_ang": 1.626, "bond_order": 0.59, "charge": -0.6, "hydrogen_bonds_accepted": 0, "angle_from_the_leaving_atom": 101}, {"atoms": "Si2–F3", "group": "F", "length_ang": 1.603, "bond_order": 0.63, "charge": -0.57, "hydrogen_bonds_accepted": 0, "angle_from_the_leaving_atom": 116}, {"atoms": "Si2–O4", "group": "O(Si)", "length_ang": 1.61, "bond_order": 0.75, "charge": -1.01, "hydrogen_bonds_accepted": 0, "angle_from_the_leaving_atom": 119}, {"atoms": "Si2–F8", "group": "F", "length_ang": 2.352, "bond_order": 0.15, "charge": -0.63, "hydrogen_bonds_accepted": 3, "angle_from_the_leaving_atom": 81}]}, {"point": "intermediate 1", "what": "an adduct", "molecules": "Si₃H₆O₂F₃⁻ + 6 H₂O", "free_energy_at_25_C_kJ_per_mol": {"ωB97M-V": 0.9, "PBE0-D3(BJ)": 4.4, "r²SCAN-D4": -2.7, "LC-ωPBE-D3(BJ)": 8.9, "ωB97M-V in C-PCM": -7.7}, "energy_without_thermal_terms_by_ωB97M-V_kJ_per_mol": -88.9, "centre": "Si2", "centre's_charge": 1.99, "centre's_neighbours": [{"atoms": "Si2–O6", "group": "O(Si), which leaves", "length_ang": 1.665, "bond_order": 0.67, "charge": -1.01, "hydrogen_bonds_accepted": 1}, {"atoms": "Si2–F1", "group": "F", "length_ang": 1.637, "bond_order": 0.6, "charge": -0.6, "hydrogen_bonds_accepted": 0, "angle_from_the_leaving_atom": 119}, {"atoms": "Si2–F3", "group": "F", "length_ang": 1.72, "bond_order": 0.49, "charge": -0.62, "hydrogen_bonds_accepted": 0, "angle_from_the_leaving_atom": 91}, {"atoms": "Si2–O4", "group": "O(Si)", "length_ang": 1.661, "bond_order": 0.67, "charge": -1.01, "hydrogen_bonds_accepted": 1, "angle_from_the_leaving_atom": 120}, {"atoms": "Si2–F8", "group": "F", "length_ang": 1.707, "bond_order": 0.49, "charge": -0.61, "hydrogen_bonds_accepted": 1, "angle_from_the_leaving_atom": 90}]}, {"point": "saddle 2", "what": "Between the two ends of its descents, Si2–O13 forms.", "unstable_mode_per_cm": "53i", "that_mode_mostly_changes": ["Si2–O13"], "free_energy_at_25_C_kJ_per_mol": {"ωB97M-V": 27.7, "PBE0-D3(BJ)": 35.2, "r²SCAN-D4": 24.2, "LC-ωPBE-D3(BJ)": 38.7, "ωB97M-V in C-PCM": 18.4}, "energy_without_thermal_terms_by_ωB97M-V_kJ_per_mol": -63.0, "centre": "Si2", "centre's_charge": 1.97, "centre's_neighbours": [{"atoms": "Si2–O6", "group": "O(Si), which leaves", "length_ang": 1.655, "bond_order": 0.66, "charge": -1.03, "hydrogen_bonds_accepted": 0}, {"atoms": "Si2–F1", "group": "F", "length_ang": 1.698, "bond_order": 0.51, "charge": -0.62, "hydrogen_bonds_accepted": 0, "angle_from_the_leaving_atom": 99}, {"atoms": "Si2–F3", "group": "F", "length_ang": 1.697, "bond_order": 0.51, "charge": -0.6, "hydrogen_bonds_accepted": 1, "angle_from_the_leaving_atom": 98}, {"atoms": "Si2–O4", "group": "O(Si)", "length_ang": 1.696, "bond_order": 0.63, "charge": -1.0, "hydrogen_bonds_accepted": 1, "angle_from_the_leaving_atom": 106}, {"atoms": "Si2–F8", "group": "F", "length_ang": 1.666, "bond_order": 0.57, "charge": -0.61, "hydrogen_bonds_accepted": 0, "angle_from_the_leaving_atom": 104}, {"atoms": "Si2–O13", "group": "OH₂", "length_ang": 2.869, "bond_order": 0.07, "charge": -0.74, "hydrogen_bonds_accepted": 1, "angle_from_the_leaving_atom": 177}]}, {"point": "intermediate 2", "what": "an adduct", "molecules": "Si₃H₈O₃F₃⁻ + 5 H₂O", "free_energy_at_25_C_kJ_per_mol": {"ωB97M-V": 13.1, "PBE0-D3(BJ)": 23.9, "r²SCAN-D4": 7.7, "LC-ωPBE-D3(BJ)": 23.0, "ωB97M-V in C-PCM": 4.9}, "energy_without_thermal_terms_by_ωB97M-V_kJ_per_mol": -88.9, "centre": "Si2", "centre's_charge": 1.92, "centre's_neighbours": [{"atoms": "Si2–O6", "group": "O(Si), which leaves", "length_ang": 1.748, "bond_order": 0.55, "charge": -1.01, "hydrogen_bonds_accepted": 1}, {"atoms": "Si2–F1", "group": "F", "length_ang": 1.719, "bond_order": 0.49, "charge": -0.63, "hydrogen_bonds_accepted": 1, "angle_from_the_leaving_atom": 90}, {"atoms": "Si2–F3", "group": "F", "length_ang": 1.713, "bond_order": 0.5, "charge": -0.63, "hydrogen_bonds_accepted": 0, "angle_from_the_leaving_atom": 176}, {"atoms": "Si2–O4", "group": "O(Si)", "length_ang": 1.746, "bond_order": 0.54, "charge": -1.01, "hydrogen_bonds_accepted": 1, "angle_from_the_leaving_atom": 91}, {"atoms": "Si2–F8", "group": "F", "length_ang": 1.699, "bond_order": 0.51, "charge": -0.63, "hydrogen_bonds_accepted": 0, "angle_from_the_leaving_atom": 92}, {"atoms": "Si2–O13", "group": "OH₂", "length_ang": 1.897, "bond_order": 0.4, "charge": -0.7, "hydrogen_bonds_accepted": 0, "angle_from_the_leaving_atom": 89}]}, {"point": "saddle 3", "what": "Between the two ends of its descents, H24 moves from O9 to O10 and H31 moves from O13 to O9.", "unstable_mode_per_cm": "638i", "that_mode_mostly_changes": ["O9–H24", "O10–H24"], "free_energy_at_25_C_kJ_per_mol": {"ωB97M-V": 45.8, "PBE0-D3(BJ)": 45.8, "r²SCAN-D4": 27.8, "LC-ωPBE-D3(BJ)": 48.1, "ωB97M-V in C-PCM": 39.0}, "energy_without_thermal_terms_by_ωB97M-V_kJ_per_mol": -53.4, "centre": "Si2", "centre's_charge": 1.91, "centre's_neighbours": [{"atoms": "Si2–O6", "group": "O(Si), which leaves", "length_ang": 1.791, "bond_order": 0.5, "charge": -0.99, "hydrogen_bonds_accepted": 1}, {"atoms": "Si2–F1", "group": "F", "length_ang": 1.735, "bond_order": 0.48, "charge": -0.64, "hydrogen_bonds_accepted": 0, "angle_from_the_leaving_atom": 176}, {"atoms": "Si2–F3", "group": "F", "length_ang": 1.724, "bond_order": 0.49, "charge": -0.66, "hydrogen_bonds_accepted": 0, "angle_from_the_leaving_atom": 91}, {"atoms": "Si2–O4", "group": "O(Si)", "length_ang": 1.77, "bond_order": 0.52, "charge": -1.01, "hydrogen_bonds_accepted": 1, "angle_from_the_leaving_atom": 91}, {"atoms": "Si2–F8", "group": "F", "length_ang": 1.732, "bond_order": 0.48, "charge": -0.64, "hydrogen_bonds_accepted": 0, "angle_from_the_leaving_atom": 88}, {"atoms": "Si2–O13", "group": "OH", "length_ang": 1.768, "bond_order": 0.54, "charge": -0.88, "hydrogen_bonds_accepted": 1, "angle_from_the_leaving_atom": 93}], "other_changing_bonds": [{"atoms": "O9–H24", "length_ang": 1.234, "bond_order": 0.4}, {"atoms": "O9–H31", "length_ang": 1.026, "bond_order": 0.66}, {"atoms": "O10–H24", "length_ang": 1.188, "bond_order": 0.44}, {"atoms": "O13–H31", "length_ang": 1.535, "bond_order": 0.18}]}, {"point": "intermediate 3", "what": "an adduct", "molecules": "Si₃H₇O₃F₃²⁻ + H₃O⁺ + 4 H₂O", "free_energy_at_25_C_kJ_per_mol": {"ωB97M-V": 35.3, "PBE0-D3(BJ)": 38.5, "r²SCAN-D4": 19.5, "LC-ωPBE-D3(BJ)": 39.5, "ωB97M-V in C-PCM": 29.0}, "energy_without_thermal_terms_by_ωB97M-V_kJ_per_mol": -65.2, "centre": "Si2", "centre's_charge": 1.91, "centre's_neighbours": [{"atoms": "Si2–O6", "group": "O(Si), which leaves", "length_ang": 1.75, "bond_order": 0.54, "charge": -1.01, "hydrogen_bonds_accepted": 1}, {"atoms": "Si2–F1", "group": "F", "length_ang": 1.713, "bond_order": 0.5, "charge": -0.65, "hydrogen_bonds_accepted": 0, "angle_from_the_leaving_atom": 91}, {"atoms": "Si2–F3", "group": "F", "length_ang": 1.728, "bond_order": 0.48, "charge": -0.64, "hydrogen_bonds_accepted": 0, "angle_from_the_leaving_atom": 177}, {"atoms": "Si2–O4", "group": "O(Si)", "length_ang": 1.781, "bond_order": 0.51, "charge": -1.01, "hydrogen_bonds_accepted": 1, "angle_from_the_leaving_atom": 91}, {"atoms": "Si2–F8", "group": "F", "length_ang": 1.716, "bond_order": 0.5, "charge": -0.64, "hydrogen_bonds_accepted": 0, "angle_from_the_leaving_atom": 92}, {"atoms": "Si2–O13", "group": "OH", "length_ang": 1.829, "bond_order": 0.47, "charge": -0.79, "hydrogen_bonds_accepted": 2, "angle_from_the_leaving_atom": 89}]}, {"point": "saddle 4", "what": "Between the two ends of its descents, H29 moves from O10 to O6.", "unstable_mode_per_cm": "572i", "that_mode_mostly_changes": ["O10–H29", "O6–H29"], "free_energy_at_25_C_kJ_per_mol": {"ωB97M-V": 35.4, "PBE0-D3(BJ)": 39.9, "r²SCAN-D4": 23.6, "LC-ωPBE-D3(BJ)": 37.3, "ωB97M-V in C-PCM": 32.3}, "energy_without_thermal_terms_by_ωB97M-V_kJ_per_mol": -54.2, "centre": "Si2", "centre's_charge": 1.91, "centre's_neighbours": [{"atoms": "Si2–O6", "group": "OH(Si), which leaves", "length_ang": 1.857, "bond_order": 0.43, "charge": -0.9, "hydrogen_bonds_accepted": 0}, {"atoms": "Si2–F1", "group": "F", "length_ang": 1.711, "bond_order": 0.5, "charge": -0.64, "hydrogen_bonds_accepted": 0, "angle_from_the_leaving_atom": 175}, {"atoms": "Si2–F3", "group": "F", "length_ang": 1.74, "bond_order": 0.47, "charge": -0.62, "hydrogen_bonds_accepted": 1, "angle_from_the_leaving_atom": 88}, {"atoms": "Si2–O4", "group": "O(Si)", "length_ang": 1.748, "bond_order": 0.54, "charge": -1.01, "hydrogen_bonds_accepted": 1, "angle_from_the_leaving_atom": 90}, {"atoms": "Si2–F8", "group": "F", "length_ang": 1.716, "bond_order": 0.49, "charge": -0.63, "hydrogen_bonds_accepted": 0, "angle_from_the_leaving_atom": 86}, {"atoms": "Si2–O13", "group": "OH", "length_ang": 1.745, "bond_order": 0.57, "charge": -0.89, "hydrogen_bonds_accepted": 1, "angle_from_the_leaving_atom": 91}], "other_changing_bonds": [{"atoms": "O6–H29", "length_ang": 1.196, "bond_order": 0.42}, {"atoms": "O10–H29", "length_ang": 1.221, "bond_order": 0.41}]}, {"point": "intermediate 4", "what": "an adduct", "molecules": "Si₃H₈O₃F₃⁻ + 5 H₂O", "free_energy_at_25_C_kJ_per_mol": {"ωB97M-V": 34.8, "PBE0-D3(BJ)": 44.3, "r²SCAN-D4": 29.0, "LC-ωPBE-D3(BJ)": 42.7, "ωB97M-V in C-PCM": 27.2}, "energy_without_thermal_terms_by_ωB97M-V_kJ_per_mol": -63.9, "centre": "Si2", "centre's_charge": 1.92, "centre's_neighbours": [{"atoms": "Si2–O6", "group": "OH(Si), which leaves", "length_ang": 1.913, "bond_order": 0.38, "charge": -0.84, "hydrogen_bonds_accepted": 0}, {"atoms": "Si2–F1", "group": "F", "length_ang": 1.698, "bond_order": 0.51, "charge": -0.63, "hydrogen_bonds_accepted": 0, "angle_from_the_leaving_atom": 174}, {"atoms": "Si2–F3", "group": "F", "length_ang": 1.735, "bond_order": 0.48, "charge": -0.61, "hydrogen_bonds_accepted": 1, "angle_from_the_leaving_atom": 87}, {"atoms": "Si2–O4", "group": "O(Si)", "length_ang": 1.741, "bond_order": 0.55, "charge": -1.01, "hydrogen_bonds_accepted": 1, "angle_from_the_leaving_atom": 89}, {"atoms": "Si2–F8", "group": "F", "length_ang": 1.713, "bond_order": 0.49, "charge": -0.62, "hydrogen_bonds_accepted": 0, "angle_from_the_leaving_atom": 83}, {"atoms": "Si2–O13", "group": "OH", "length_ang": 1.73, "bond_order": 0.59, "charge": -0.9, "hydrogen_bonds_accepted": 1, "angle_from_the_leaving_atom": 90}]}, {"point": "saddle 5", "what": "Between the two ends of its descents, Si2–O6 breaks.", "unstable_mode_per_cm": "64i", "that_mode_mostly_changes": ["Si2–O6"], "free_energy_at_25_C_kJ_per_mol": {"ωB97M-V": 38.4, "PBE0-D3(BJ)": 49.2, "r²SCAN-D4": 34.5, "LC-ωPBE-D3(BJ)": 53.1, "ωB97M-V in C-PCM": 28.7}, "energy_without_thermal_terms_by_ωB97M-V_kJ_per_mol": -57.1, "centre": "Si2", "centre's_charge": 1.95, "centre's_neighbours": [{"atoms": "Si2–O6", "group": "OH(Si), which leaves", "length_ang": 2.475, "bond_order": 0.15, "charge": -0.88, "hydrogen_bonds_accepted": 0}, {"atoms": "Si2–F1", "group": "F", "length_ang": 1.676, "bond_order": 0.55, "charge": -0.61, "hydrogen_bonds_accepted": 0, "angle_from_the_leaving_atom": 77}, {"atoms": "Si2–F3", "group": "F", "length_ang": 1.693, "bond_order": 0.52, "charge": -0.63, "hydrogen_bonds_accepted": 0, "angle_from_the_leaving_atom": 85}, {"atoms": "Si2–O4", "group": "O(Si)", "length_ang": 1.688, "bond_order": 0.61, "charge": -1.01, "hydrogen_bonds_accepted": 1, "angle_from_the_leaving_atom": 176}, {"atoms": "Si2–F8", "group": "F", "length_ang": 1.679, "bond_order": 0.52, "charge": -0.61, "hydrogen_bonds_accepted": 1, "angle_from_the_leaving_atom": 81}, {"atoms": "Si2–O13", "group": "OH", "length_ang": 1.71, "bond_order": 0.63, "charge": -0.88, "hydrogen_bonds_accepted": 1, "angle_from_the_leaving_atom": 80}]}, {"point": "the products' complex", "molecules": "Si₂H₄O₂F₃⁻ + SiH₄O + 5 H₂O", "free_energy_at_25_C_kJ_per_mol": {"ωB97M-V": 8.4, "PBE0-D3(BJ)": 9.9, "r²SCAN-D4": 2.2, "LC-ωPBE-D3(BJ)": 17.1, "ωB97M-V in C-PCM": 3.5}, "energy_without_thermal_terms_by_ωB97M-V_kJ_per_mol": -88.1, "centre": "Si2", "centre's_charge": 1.98, "centre's_neighbours": [{"atoms": "Si2–O6", "group": "OH(Si), which leaves", "length_ang": 4.517, "bond_order": 0, "charge": -0.91, "hydrogen_bonds_accepted": 1}, {"atoms": "Si2–F1", "group": "F", "length_ang": 1.639, "bond_order": 0.59, "charge": -0.6, "hydrogen_bonds_accepted": 0}, {"atoms": "Si2–F3", "group": "F", "length_ang": 1.718, "bond_order": 0.48, "charge": -0.63, "hydrogen_bonds_accepted": 1}, {"atoms": "Si2–O4", "group": "O(Si)", "length_ang": 1.655, "bond_order": 0.68, "charge": -1.03, "hydrogen_bonds_accepted": 0}, {"atoms": "Si2–F8", "group": "F", "length_ang": 1.737, "bond_order": 0.47, "charge": -0.62, "hydrogen_bonds_accepted": 1}, {"atoms": "Si2–O13", "group": "OH", "length_ang": 1.657, "bond_order": 0.72, "charge": -0.89, "hydrogen_bonds_accepted": 1}]}], "barrier": {"at_25_C_kJ_per_mol": {"ωB97M-V": 45.8, "PBE0-D3(BJ)": 49.2, "r²SCAN-D4": 37.2, "LC-ωPBE-D3(BJ)": 53.1, "ωB97M-V in C-PCM": 46.7}, "range_over_the_methods_kJ_per_mol": 15.9, "that_range_as_percent_of_ωB97M-V's_barrier": 35, "by_ωB97M-V_it_runs": "from the separate reactants to saddle 3", "its_parts_by_ωB97M-V_kJ_per_mol": {"energy_in_a_vacuum": -61.3, "the_continuum": 7.9, "zero_point_energy": 13.7, "thermal_enthalpy": -17.2, "minus_T_times_entropy": 102.7}, "the_same_rise_by_the_structures'_B3LYP-D4_kJ_per_mol": 53.0}, "rates": [{"celsius": 25, "barrier_by_ωB97M-V_kJ_per_mol": 45.8, "log10_of_the_rate_per_second_with_1_mol_per_L_of_etchant": {"ωB97M-V": 4.8, "PBE0-D3(BJ)": 4.2, "r²SCAN-D4": 6.3, "LC-ωPBE-D3(BJ)": 3.5, "ωB97M-V in C-PCM": 4.6}, "log10_of_the_dilute_rate_constant_from_the_separate_reactants_by_ωB97M-V_L_per_mol_s": 4.8}, {"celsius": 80, "barrier_by_ωB97M-V_kJ_per_mol": 62.6, "log10_of_the_rate_per_second_with_1_mol_per_L_of_etchant": {"ωB97M-V": 3.6, "PBE0-D3(BJ)": 3.4, "r²SCAN-D4": 5.6, "LC-ωPBE-D3(BJ)": 2.9, "ωB97M-V in C-PCM": 4.6}}], "net_reaction": {"about": "That bond's reaction with the neutral reagent, between separate molecules in the continuum with no explicit water, each at 1 mol/L but for water, which is pure. Against eight measured equilibria, ωB97M-V's net reactions are 28 kJ/mol (109%) too favourable for the four in which HF replaces a borate's OH, and 6 (47%) off on average for the rest. Against the NBS tables (Wagman et al., J. Phys. Chem. Ref. Data 11, Suppl. 2, 1982), ωB97M-V in SMD hydrates a lone HF 14 kJ/mol (43%) too weakly, and a water 4 kJ/mol (16%) too strongly, which by itself makes the side with HF too high.", "smiles": "F + F[Si](F)(O[SiH3])O[SiH3] >> F[Si](F)(F)O[SiH3] + O[SiH3]", "free_energy_at_25_C_kJ_per_mol": {"ωB97M-V": -13.7, "PBE0-D3(BJ)": -11.6, "r²SCAN-D4": -17.3, "LC-ωPBE-D3(BJ)": -9.1, "CCSD(T)": -13.4, "ωB97M-V in C-PCM": -10.6}, "energy_without_thermal_terms_by_ωB97M-V_kJ_per_mol": -11.5}, "starts_in_the_search": 8904, "series": ["Si–OSiH₃, with F or OSiH₃ on the centre, in which what changes is the number of OSiH₃ groups on the centre", "Si(OSiH₃)–OSiH₃, with OH or F on the centre, in which what changes is the number of F groups on the centre", "Si(OSiH₃)F₂–OSiH₃ with each etchant"], "structures_ang": {"the separate cluster": ["F 0.261 2.665 0.626", "Si -0.542 1.388 0.104", "F -1.991 1.951 -0.260", "O 0.155 0.840 -1.214", "Si 0.895 -0.224 -2.245", "O -0.681 0.331 1.283", "Si -0.407 -1.057 2.145", "H 0.279 -0.064 -3.579", "H 0.693 -1.600 -1.737", "H 2.336 0.105 -2.293", "H 0.588 -1.880 1.422", "H 0.105 -0.674 3.479", "H -1.691 -1.781 2.269"], "the reactants' complex": ["F 1.909 -0.055 4.318", "Si 1.178 -0.105 2.880", "F 2.277 -0.898 2.034", "O 1.034 1.440 2.477", "Si 0.268 2.522 1.479", "O -0.154 -0.950 3.165", "Si -1.668 -1.331 2.601", "F 0.139 -0.252 0.544", "O -1.958 0.260 -0.983", "O 2.153 0.192 -1.107", "O 0.755 -0.059 -3.483", "O 0.540 -2.702 -0.363", "O -1.113 -1.927 -2.504", "O -0.869 2.072 -2.845", "H 0.881 2.530 0.135", "H -1.180 2.239 1.406", "H 0.475 3.848 2.109", "H -2.391 -1.890 3.768", "H -2.370 -0.120 2.130", "H -1.599 -2.357 1.542", "H -1.194 0.110 -0.370", "H -1.646 0.965 -1.591", "H 2.445 1.108 -0.987", "H 1.411 0.074 -0.459", "H 1.323 0.018 -2.679", "H 0.116 -0.772 -3.246", "H 1.462 -2.708 -0.657", "H 0.409 -1.803 0.038", "H -1.547 -1.190 -2.011", "H -0.529 -2.331 -1.822", "H -0.313 2.712 -2.375", "H -0.244 1.363 -3.143"], "saddle 1": ["F 1.076 0.024 4.515", "Si 0.804 -0.142 2.920", "F 0.427 1.383 2.603", "O 2.252 -0.626 2.408", "Si 3.035 -1.357 1.144", "O -0.424 -1.182 2.922", "Si -1.305 -2.208 1.963", "F 0.375 -0.208 0.609", "O -1.901 1.206 0.150", "O 1.572 1.940 -0.413", "O -2.208 -0.264 -2.202", "O 0.189 -1.560 -1.641", "O -1.344 1.852 -3.710", "O -0.677 3.242 -1.367", "H 4.342 -1.800 1.686", "H 2.278 -2.535 0.671", "H 3.268 -0.405 0.038", "H -2.048 -3.087 2.896", "H -2.268 -1.459 1.131", "H -0.415 -3.034 1.120", "H -1.089 0.700 0.385", "H -1.557 2.004 -0.311", "H 2.201 1.618 -1.075", "H 1.160 1.124 -0.036", "H -1.396 -0.813 -2.096", "H -2.241 0.239 -1.354", "H 0.111 -2.499 -1.417", "H 0.292 -1.098 -0.769", "H -1.701 1.056 -3.236", "H -2.101 2.220 -4.190", "H -0.894 2.831 -2.235", "H 0.184 2.838 -1.106"], "intermediate 1": ["F 0.555 1.948 2.601", "Si -0.344 1.075 1.546", "F -1.755 1.632 2.355", "O -0.729 -0.505 1.884", "Si -2.071 -1.213 2.551", "O -0.842 1.779 0.122", "Si -2.128 2.768 -0.234", "F 1.104 0.561 0.800", "O 0.672 -2.567 0.534", "O 2.817 2.090 -0.679", "O -1.229 -2.346 -1.402", "O -0.414 0.166 -2.215", "O 2.315 0.061 -2.554", "O 2.980 -1.956 -0.847", "H -2.236 -0.819 3.970", "H -3.290 -0.866 1.785", "H -1.846 -2.675 2.474", "H -2.107 3.989 0.604", "H -3.415 2.056 -0.061", "H -1.970 3.147 -1.657", "H 1.509 -2.325 0.068", "H 0.397 -1.767 1.026", "H 2.239 1.606 -0.053", "H 3.699 2.064 -0.276", "H -2.086 -2.324 -0.949", "H -0.561 -2.498 -0.683", "H -0.743 -0.722 -1.933", "H -0.476 0.718 -1.411", "H 2.593 0.820 -1.994", "H 1.327 0.074 -2.489", "H 3.275 -2.716 -1.370", "H 2.758 -1.253 -1.513"], "saddle 2": ["F -2.247 -0.601 1.316", "Si -1.330 0.570 0.497", "F -0.269 1.340 -0.581", "O 0.025 0.120 1.412", "Si 0.145 -0.893 2.711", "O -1.934 1.925 1.230", "Si -3.353 2.716 1.420", "F -2.337 0.325 -0.807", "O 2.373 1.522 1.058", "O 2.141 -2.319 -0.078", "O -0.174 -1.648 -3.492", "O 3.210 -0.033 -1.081", "O -0.440 -1.830 -0.798", "O 1.178 0.697 -2.841", "H 1.556 -0.817 3.163", "H -0.730 -0.454 3.826", "H -0.167 -2.299 2.368", "H -3.763 3.381 0.156", "H -4.435 1.786 1.835", "H -3.170 3.748 2.468", "H 0.474 -2.064 -0.493", "H 2.989 0.572 -0.334", "H -1.022 -2.491 -0.395", "H 2.527 -3.072 -0.550", "H 2.181 2.431 0.781", "H -1.033 -1.466 -3.901", "H 0.619 0.979 -2.090", "H 2.588 -1.517 -0.461", "H -0.368 -1.787 -2.530", "H 0.727 -0.113 -3.175", "H 1.489 1.092 1.147", "H 2.552 0.201 -1.778"], "intermediate 2": ["F 0.391 -2.597 -0.405", "Si -0.542 -1.474 0.502", "F -1.924 -2.408 0.113", "O -1.563 -0.283 1.270", "Si -3.180 -0.333 1.531", "O 0.882 -0.502 0.791", "Si 1.759 -0.344 2.164", "F -0.307 -2.369 1.927", "O -0.562 2.221 1.599", "O 2.497 0.000 -1.382", "O -0.702 2.050 -1.142", "O 0.864 -1.742 -2.927", "O -0.815 -0.552 -1.133", "O 1.805 2.497 -2.180", "H -3.528 0.907 2.275", "H -3.971 -0.341 0.274", "H -3.595 -1.493 2.362", "H 2.707 0.782 1.957", "H 2.563 -1.559 2.462", "H 0.926 -0.038 3.354", "H -0.756 0.463 -1.120", "H -1.260 2.728 2.040", "H 1.905 -0.172 -0.609", "H 2.123 -0.567 -2.084", "H -0.271 -0.877 -1.892", "H -0.895 1.287 1.573", "H 2.326 3.144 -1.681", "H 0.181 2.293 -1.514", "H 0.616 -2.123 -3.783", "H 2.138 1.609 -1.882", "H -0.645 2.265 -0.180", "H 0.833 -2.472 -2.279"], "saddle 3": ["F 1.249 -0.255 3.284", "Si 0.246 0.469 2.068", "F -0.774 1.083 3.315", "O 1.306 -0.195 0.815", "Si 2.583 -1.192 1.038", "O -0.723 1.321 0.826", "Si -0.491 2.866 0.325", "F 1.223 1.894 2.197", "O -1.619 -2.132 -0.121", "O -2.470 0.066 -0.630", "O 0.290 -2.501 -1.989", "O 0.947 0.156 -1.800", "O -0.760 -0.983 1.981", "O -1.425 0.740 -2.978", "H 3.696 -0.565 1.797", "H 3.110 -1.526 -0.314", "H 2.224 -2.474 1.698", "H 0.825 3.097 -0.322", "H -1.535 3.130 -0.704", "H -0.677 3.869 1.404", "H -1.495 -0.939 2.607", "H -0.887 -2.335 -0.767", "H 1.036 0.134 -0.804", "H -2.109 -1.054 -0.467", "H 1.046 -3.041 -1.712", "H 0.632 -1.574 -2.017", "H 1.787 0.498 -2.137", "H -2.192 0.330 -1.555", "H -1.830 0.572 -0.019", "H -1.518 1.691 -3.143", "H -1.183 -1.777 0.738", "H -0.512 0.626 -2.612"], "intermediate 3": ["F 0.476 -2.652 -0.257", "Si -0.460 -1.476 0.564", "F -1.855 -2.462 0.304", "O -1.498 -0.296 1.403", "Si -3.060 -0.475 1.851", "O 0.939 -0.443 0.751", "Si 1.790 -0.093 2.102", "F -0.146 -2.281 2.046", "O -0.698 2.248 1.295", "O 2.660 -0.425 -1.394", "O -0.439 1.756 -1.236", "O 0.763 -1.508 -3.146", "O -0.792 -0.665 -1.041", "O 2.046 2.137 -1.907", "H -3.431 0.747 2.617", "H -3.993 -0.568 0.696", "H -3.291 -1.647 2.735", "H 2.675 1.059 1.786", "H 2.663 -1.222 2.524", "H 0.935 0.282 3.256", "H -1.696 -0.850 -1.335", "H -1.455 2.799 1.545", "H 2.042 -0.487 -0.623", "H 2.155 -0.858 -2.118", "H -0.588 0.667 -1.160", "H -0.994 1.303 1.433", "H 2.170 2.323 -2.850", "H 0.519 1.933 -1.527", "H 0.161 -1.254 -2.402", "H 2.380 1.206 -1.770", "H -0.530 2.089 -0.282", "H 0.552 -0.886 -3.859"], "saddle 4": ["F 1.609 -0.437 2.782", "Si 0.571 0.165 1.563", "F -0.346 1.012 2.775", "O 1.462 -0.660 0.306", "Si 2.529 -1.892 0.457", "O -0.502 0.968 0.277", "Si -0.509 2.593 -0.095", "F 1.559 1.561 1.418", "O -1.334 -2.798 -0.212", "O -1.739 -0.411 -1.274", "O -3.041 1.320 2.398", "O 1.936 0.544 -2.069", "O -0.533 -1.181 1.689", "O -0.321 0.022 -3.465", "H 3.819 -1.461 1.057", "H 2.815 -2.396 -0.912", "H 1.994 -3.022 1.259", "H 0.695 3.006 -0.851", "H -1.694 2.786 -0.969", "H -0.655 3.427 1.115", "H -1.222 -1.047 2.352", "H -0.587 -3.294 -0.580", "H 1.730 0.174 -1.170", "H -1.618 -1.369 -1.008", "H -2.074 1.222 2.527", "H -3.214 0.876 1.555", "H 2.093 1.489 -1.923", "H -1.262 -0.284 -2.149", "H -1.119 0.258 -0.462", "H -0.613 0.820 -3.931", "H -0.960 -2.266 0.554", "H 0.530 0.274 -3.015"], "intermediate 4": ["F 0.728 0.119 3.039", "Si 0.336 0.371 1.407", "F -1.261 0.878 1.860", "O 1.921 -0.092 0.858", "Si 3.250 -0.450 1.742", "O -0.112 0.858 -0.388", "Si 0.238 2.347 -1.095", "F 0.815 2.013 1.514", "O -3.788 -0.828 -1.041", "O -1.227 -0.781 -1.949", "O 0.473 -2.735 -0.999", "O 2.288 -0.722 -1.779", "O -0.257 -1.230 1.125", "O -3.337 1.515 0.271", "H 3.664 0.667 2.630", "H 4.355 -0.707 0.780", "H 3.075 -1.670 2.572", "H -0.206 2.198 -2.500", "H -0.529 3.434 -0.454", "H 1.688 2.618 -1.062", "H -1.207 -1.312 1.281", "H -3.969 -1.526 -0.393", "H 2.171 -0.419 -0.844", "H -2.163 -0.901 -1.644", "H 0.254 -2.253 -0.158", "H 1.215 -2.210 -1.368", "H 3.237 -0.884 -1.873", "H -0.753 -1.621 -1.740", "H -0.585 0.155 -1.001", "H -4.038 1.834 0.858", "H -3.705 0.005 -0.510", "H -2.573 1.326 0.861"], "saddle 5": ["F 2.131 0.872 1.142", "Si 1.268 0.352 -0.196", "F 2.715 -0.293 -0.793", "O 1.248 1.773 -1.106", "Si 2.339 2.509 -2.088", "O 1.226 -1.631 1.285", "Si 2.092 -1.637 2.700", "F -0.147 0.689 0.643", "O -3.351 0.579 -0.496", "O -1.486 2.506 -1.403", "O -1.342 -2.397 1.506", "O -2.412 0.151 2.113", "O 0.387 -0.729 -1.185", "O -2.039 -1.802 -1.110", "H 1.747 3.798 -2.521", "H 3.613 2.774 -1.374", "H 2.628 1.686 -3.289", "H 1.639 -0.588 3.645", "H 1.926 -2.956 3.366", "H 3.517 -1.439 2.359", "H 0.960 -1.250 -1.764", "H 0.273 -1.932 1.344", "H -1.578 2.722 -2.343", "H -0.543 2.251 -1.296", "H -2.710 1.250 -0.822", "H -1.778 -1.589 1.861", "H -1.128 -1.401 -1.196", "H -1.513 0.457 1.893", "H -1.644 -2.406 0.570", "H -2.170 -2.346 -1.900", "H -2.983 -0.279 -0.807", "H -2.886 0.308 1.261"], "the products' complex": ["F -0.159 2.881 -2.634", "Si -0.007 1.569 -1.664", "F 0.801 0.749 -2.938", "O 1.360 1.472 -0.736", "Si 2.036 2.224 0.558", "O -0.076 -0.993 2.056", "Si 1.526 -1.372 2.158", "F -0.836 2.450 -0.418", "O 2.175 -1.519 -2.149", "O -1.734 -2.356 0.525", "O -1.604 1.325 2.002", "O -0.559 -2.259 -1.962", "O -1.183 0.403 -1.699", "O -3.159 0.024 0.194", "H 1.941 3.699 0.419", "H 1.385 1.818 1.825", "H 3.464 1.832 0.608", "H 2.268 -0.970 0.934", "H 2.079 -0.636 3.318", "H 1.709 -2.834 2.351", "H -1.911 0.433 -1.038", "H -0.678 -1.552 1.472", "H -2.383 -1.631 0.386", "H -1.277 -2.438 -0.349", "H 2.508 -1.355 -1.253", "H -0.984 0.566 2.091", "H -4.088 0.290 0.132", "H -0.816 -1.306 -1.979", "H -1.254 1.835 1.245", "H -2.770 0.526 0.955", "H 1.804 -0.658 -2.432", "H 0.421 -2.215 -1.977"]}, "run_times": ["search by a learned potential (OrbMol-v2) plus a model of solvation (32 atoms): 918 s on 32 vCPUs (AMD EPYC).", "convergence of saddles, with the descents to their ends, by B3LYP-D4 in C-PCM water, in PySCF, 5 runs (32 atoms): 544 to 1,191 s each on 16 vCPUs (AMD EPYC).", "relaxation of the lowest candidates by B3LYP-D4 in C-PCM water, in PySCF, 6 runs (32 atoms): 381 to 739 s each on 16 vCPUs (AMD EPYC, Intel Xeon).", "vibrations by B3LYP-D4 in C-PCM water, in PySCF, 11 runs (32 atoms): 738 to 1,569 s each on 32 vCPUs (AMD EPYC, Intel Xeon).", "search by a learned potential (OrbMol-v2) plus a model of solvation, 2 runs (13 to 19 atoms): 125 to 645 s each on 16 vCPUs (AMD EPYC).", "relaxation of the lowest candidates by B3LYP-D4 in C-PCM water, in PySCF, 5 runs (2 to 19 atoms): 12 to 289 s each on 4 vCPUs (AMD EPYC).", "vibrations by B3LYP-D4 in C-PCM water, in PySCF, 2 runs (13 to 19 atoms): 110 to 385 s each on 16 vCPUs (AMD EPYC, Intel Xeon).", "search by a learned potential (OrbMol-v2) plus a model of solvation, 3 runs (2 to 9 atoms): 11 to 175 s each on 4 vCPUs (AMD EPYC).", "vibrations by B3LYP-D4 in C-PCM water, in PySCF, 3 runs (2 to 9 atoms): 7 to 130 s each on 4 vCPUs (AMD EPYC).", "def2-TZVPD single points in PySCF, in four functionals in SMD water, and in ωB97M-V also in C-PCM and a vacuum, 11 runs (32 atoms): 832 to 1,281 s each on 8 vCPUs (AMD EPYC, Intel Xeon).", "def2-TZVPD single points in PySCF, in four functionals in SMD water, and in ωB97M-V also in C-PCM and a vacuum, 5 runs (2 to 19 atoms): 11 to 246 s each on 4 vCPUs (AMD EPYC)."]}